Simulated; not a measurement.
{"formula": "VFeRuPt", "space_group": "Pmmm", "property": "magnetic moments under pressure", "method": {"name": "r²SCAN, from cells of slightly less and more volume with the shape and atoms relaxed, at 0 K", "program": "dft", "known_error": "In our tests of r²SCAN on three strongly magnetic metals, the net moment's fall with pressure was within 12% of the measured one in two of them, but three times too small in YFe₂, and in 29 crystals whose d ln m/d ln V was 1 or more, another meta-GGA found no magnetic order in half, and typically differed by a factor of two in the rest."}, "notes": ["The values leave out spin–orbit coupling.", "The remaining notes are on the crystal's structure and ground state.", "r²SCAN puts the magnetic metals Cr, Fe and Co too low in energy beside many of their compounds, so one that has been made can seem unstable, most of all where that element is among its competing phases.", "The magnetic orders were compared without spin–orbit coupling, which is strong on Ru, and can change which is lowest.", "r²SCAN can give a metal moments that are too large, or that the real one lacks, and can choose the wrong order."], "values": {"log_moment_slope_with_log_volume": 1.9, "hydrostatic_bulk_modulus_GPa": 208}, "structure": {"cell": {"a": 3.599, "b": 3.819, "c": 3.977}, "sites": [["V", "1a", 0, 0, 0], ["Fe", "1g", 0, 0.5, 0.5], ["Ru", "1f", 0.5, 0.5, 0], ["Pt", "1d", 0.5, 0, 0.5]], "relaxed_in": "r²SCAN", "starting_structure": "a calculated one from the Alexandria database"}, "ground_state": {"method": "r²SCAN", "program": "dft", "energy_above_hull_meV_per_atom": 46, "magnetic_order": "ferrimagnetic"}, "notes_on_the_results": {"notes": ["With 2% less and more volume (steps of 0.02 in ln V), and the shape and atoms relaxed, in the same magnetic order, the pressure changes by +4.32 and −4.00 GPa, which is a bulk modulus of 208 GPa. Each 1% of volume changes a by 0.25%, b by 0.31% and c by 0.44%.", "The integral of the spin density's size, which is 1.50 μB per atom, changes by −3.99% when squeezed and by +3.59% when stretched, so d ln m/d ln V is 1.90. The net moment changes by −0.053 and +0.032 μB per formula unit."]}, "run_times": {"this_property": ["r²SCAN relaxation in a fixed cell, 8 runs (4 atoms, 3,744 k-points, spin-polarised, 1 step): 10 to 20 s each on 16 vCPUs (AMD EPYC), summing to 2.2 min."]}}